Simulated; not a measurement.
{"formula": "Na2Ba6Nb2O9(PO4)2", "space_group": "P-3m1", "property": "band gap under pressure", "method": {"name": "r²SCAN, from cells of slightly less and more volume with the shape and atoms relaxed, at 0 K", "program": "dft", "known_error": "In our tests of r²SCAN on nine mostly stiff crystals without moments, the gap's dE/d ln V was on average 1.0 eV from the measured one and its dE/dP 7 meV per GPa, though a soft crystal's error per GPa can be many times that."}, "notes": ["The remaining notes are on the crystal's structure and ground state.", "In a wide-gap oxide of Ti, V, Nb, Ta, Mo or W, the gap in r²SCAN is typically 0 to 15% below the measured edge of absorption, by our tests."], "values": {"gap_slope_with_pressure_meV_per_GPa": 17.0, "gap_slope_with_log_volume_eV": -1.52, "least_direct_gap_slope_with_log_volume_eV": -1.52, "hydrostatic_bulk_modulus_GPa": 89.1}, "structure": {"cell": {"a": 5.821, "c": 14.571}, "sites": [["Na", "2c", 0, 0, 0.2537], ["Ba", "1a", 0, 0, 0], ["Ba", "1b", 0, 0, 0.5], ["Ba", "2d", "1/3", "2/3", 0.157], ["Ba", "2d", "1/3", "2/3", 0.681], ["Nb", "2d", "1/3", "2/3", 0.9122], ["P", "2d", "1/3", "2/3", 0.3951], ["O", "2d", "1/3", "2/3", 0.4999], ["O", "3e", 0.5, 0, 0], ["O", "6i", 0.1767, 0.8233, 0.8395], ["O", "6i", 0.1891, 0.8109, 0.3568]], "relaxed_in": "r²SCAN", "starting_structure": "a measured one from the Crystallography Open Database"}, "ground_state": {"method": "r²SCAN", "program": "dft", "energy_above_hull_meV_per_atom": 0, "band_gap_eV": 3.68, "magnetic_order": "none"}, "notes_on_the_results": {"notes": ["With 2% less and more volume (steps of 0.02 in ln V), and the shape and atoms relaxed, the pressure changes by +1.88 and −1.69 GPa, which is a bulk modulus of 89.1 GPa. Each 1% of volume changes a by 0.35% and c by 0.29%.", "The r²SCAN gap changes by +30 meV when squeezed and by −30 meV when stretched, so dE/d ln V is −1.52 eV and dE/dP is 17.0 meV per GPa.", "The gap stays direct, so the least direct gap has nearly the same slope."]}, "run_times": {"this_property": ["r²SCAN relaxation in a fixed cell, 5 runs (29 atoms, 144 k-points): from 13 s (1 step) to 1.7 min (7 steps) on 16 vCPUs, summing to 3.9 min.", "r²SCAN single point with band energies, 3 runs (29 atoms, 36 k-points, bands at 20 k-points): 9 to 12 s each on 16 vCPUs (AMD EPYC), summing to 30 s.", "Together these used 71 vCPU-minutes."]}}